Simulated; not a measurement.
{"formula": "ZrGeO4", "space_group": "I4_1/a", "property": "relaxed structure and ground state", "method": {"name": "r²SCAN+D4", "program": "dft", "in_general": "The crystal is relaxed with density functional theory in a plane-wave PAW code, using r²SCAN+D4, with spin. That is r²SCAN, a meta-GGA functional, with the D4 correction for dispersion forces. DFT starts from a learned potential's guess (PET-MAD or PET-OMat) where that lies near the starting structure, and from the starting structure too where the guess goes far. A few collinear magnetic orders are tried wherever a moment survives, and the relaxation keeps the starting symmetry unless such an order lowers it. All this is at 0 K, for perfectly ordered crystals, without zero-point energy, spin–orbit coupling or a Hubbard U. D4 adds an attraction between pairs of atoms, whose strength goes by their elements, their numbers of neighbours and their estimated charges, and a term for triples. For many elements the pairs' strength can change abruptly with the number of neighbours, which put steps of up to 40 meV per atom in the energies of their measured crystals as we scaled the cells. Such steps turned up with Be, Na, Mg, K, Ca, Cr, Mn, Fe, Co, Ni, Rb, Sr, Tc, Ru, Pd, In, Sn, Cs, Ba, Eu, Re, Os, Tl and Pb, though seldom with some of them. Smaller ones, of up to about 7 meV per atom, also turned up with some of the other elements, most often Mo and W."}, "values": {"volume_Å3_per_atom": 10.42, "density_g_per_cm3": 6.05, "formation_energy_eV_per_atom": -2.859, "band_gap_eV": 4.63, "least_direct_gap_eV": 4.76, "magnetic_order": "none"}, "structure": {"origin_choice": 2, "cell": {"a": 4.864, "c": 10.564}, "sites": [["Zr", "4a", 0, 0.25, 0.125], ["Ge", "4b", 0, 0.25, 0.625], ["O", "16f", 0.1721, 0.0165, 0.2932]], "relaxed_in": "r²SCAN+D4", "starting_structure": "a measured one from the Crystallography Open Database", "before_relaxation": {"space_group": "I4_1/a", "origin_choice": 2, "cell": {"a": 4.866, "c": 10.55}, "sites": [["Zr", "4a", 0, 0.25, 0.125], ["Ge", "4b", 0, 0.25, 0.625], ["O", "16f", 0.1726, 0.0164, 0.2928]]}}, "measured": ["Measured at an unlisted temperature: a = 4.866 Å and c = 10.550 Å (Ennaciri et al., Materials Research Bulletin 19, 793, 1984; COD 1542115). The relaxed volume is 0.1% larger. In the measured cell, the relaxed fractional coordinates put every atom within 0.01 Å of its measured place."], "notes_on_the_results": {"notes": ["Relaxed ZrGeO₄: space group I4_1/a, 12 atoms in the primitive cell, 10.42 Å³ per atom, 6.05 g/cm³", "Neighbours: Zr has 8 O (4 at 2.14 and 4 at 2.27 Å) [ZrO₈ triangular dodecahedron]. Ge has 4 O at 1.77 Å [GeO₄ tetrahedron, angles 104 to 122°]. O has 1 Ge at 1.77 Å and 2 Zr at 2.14 and 2.27 Å. The shortest Zr–Ge distance is 3.44 Å, Zr–Zr 3.59 Å and Ge–Ge 3.59 Å.", "Formation energy: −2.859 eV per atom, from ω-Zr (space group P6/mmm; r²SCAN+D4 puts this form 13 meV per atom lower than hcp Zr), Ge (space group Fd-3m) and O₂ molecules.", "Magnetism: no moments survive from a start with parallel spins.", "Band gap (r²SCAN+D4): 4.63 eV, indirect, from Γ to a point near k = (0.55, 0.13, 0.02). The least direct gap is 4.76 eV, at a point near k = (0.58, 0.11, 0.04). Here k is in the reciprocal axes of the conventional cell."]}, "run_times": {"this_calculation": ["r²SCAN+D4 single point, 2 runs (12 atoms): 13 s (288 k-points) and 16 s (75 k-points, spin-polarised) on 4 vCPUs (Intel Xeon).", "r²SCAN+D4 relaxation (12 atoms, 75 k-points, 5 steps): 10 s on 4 vCPUs (Intel Xeon).", "r²SCAN+D4 single point with band energies, 3 runs (12 atoms, 75 k-points): from 10 s (bands at 19 k-points) to 17 s (bands at 30 k-points) on 4 vCPUs (Intel Xeon), summing to 43 s.", "Together these used 5.5 vCPU-minutes."]}}